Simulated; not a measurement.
{"formula": "C9H16ClNO5", "space_group": "P-1", "property": "orbital make-up of the electronic states", "method": {"name": "r²SCAN+rVV10, with Löwdin's projections of the states", "program": "our DFT code", "known_error": "In our tests on 61 crystals, our DFT code and VASP agreed within 0.05 eV on a centre and 1 point on a share nine times in ten, but another choice of orbitals often changes a share by 10 to 60% of itself, and typically moves a centre by 0.1 eV, or by 0.3 for an early metal's d and 0.7 for a metal's p."}, "notes": ["Our DFT code projects the states on free atoms' orbitals, made orthogonal by Löwdin's method, and our own script averages over energy, so counts and shares are approximate.", "A shell's centre is the mean energy of the middle 80% of its filled states, over all its element's atoms, and its marks are the means around their 10% and 90% points. Its count includes its share of the bonds, so a formally empty shell has one too.", "What a shell has below the lowest energy that is counted, as in the 2s bands of N, O and F, is left out, so its count can be short.", "Energies are from the valence-band top, and states are counted down to −12 eV. A shell may have gaps between its marks, so its centre is a mean and needn't be a level. Weight in a distant band can pull a mark far out, and the centre too.", "The shares of the highest filled and the lowest empty state are means over any states that are degenerate with them. Those within 0.3 eV can differ, since a flatter band nearby can outweigh that state.", "The rest of the states lies in shells that aren't named, such as most elements' outer s, or in no orbital, as between the atoms.", "The remaining notes are on the crystal's structure and ground state.", "In a crystal of molecules, the gap in r²SCAN+rVV10 was typically 35 to 45% narrower than by G₀W₀ in our tests."], "structure": {"cell": {"a": 5.259, "b": 10.826, "c": 11.111, "alpha": 113.93, "beta": 94.22, "gamma": 99.14}, "sites": [["C", "2i", 0.0083, 0.1915, 0.1918], ["C", "2i", 0.1149, 0.3278, 0.0573], ["C", "2i", 0.1454, 0.2634, 0.3362], ["C", "2i", 0.159, 0.2233, 0.0943], ["C", "2i", 0.251, 0.3569, 0.9663], ["C", "2i", 0.3468, 0.1491, 0.0379], ["C", "2i", 0.3957, 0.2195, 0.3624], ["C", "2i", 0.4349, 0.2801, 0.9099], ["C", "2i", 0.4843, 0.1766, 0.9466], ["H", "2i", 0.0315, 0.6137, 0.9007], ["H", "2i", 0.0342, 0.2642, 0.6644], ["H", "2i", 0.0331, 0.9191, 0.8343], ["H", "2i", 0.0114, 0.2401, 0.3984], ["H", "2i", 0.0459, 0.4498, 0.3553], ["H", "2i", 0.1788, 0.777, 0.8098], ["H", "2i", 0.138, 0.0514, 0.6438], ["H", "2i", 0.1975, 0.7999, 0.2876], ["H", "2i", 0.1766, 0.926, 0.5131], ["H", "2i", 0.213, 0.4374, 0.9375], ["H", "2i", 0.2535, 0.4638, 0.4844], ["H", "2i", 0.3619, 0.448, 0.3435], ["H", "2i", 0.383, 0.0673, 0.0652], ["H", "2i", 0.3709, 0.8815, 0.098], ["H", "2i", 0.4666, 0.9418, 0.6572], ["H", "2i", 0.4973, 0.3641, 0.7884], ["O", "2i", 0.0661, 0.8245, 0.3456], ["O", "2i", 0.226, 0.9738, 0.6104], ["O", "2i", 0.3649, 0.0853, 0.3171], ["O", "2i", 0.402, 0.6971, 0.5781], ["O", "2i", 0.4287, 0.698, 0.1817], ["N", "2i", 0.2046, 0.4156, 0.3823], ["Cl", "2i", 0.2666, 0.4582, 0.691]], "relaxed_in": "r²SCAN+rVV10", "starting_structure": "a measured one from the Crystallography Open Database"}, "values": {"filled_shells": {"C 2p": {"electrons_per_atom": 2.7, "centre_eV": -4.99, "lower_mark_eV": -9.4, "upper_mark_eV": -1.0}, "H 1s": {"electrons_per_atom": 0.5, "centre_eV": -6.63, "lower_mark_eV": -9.8, "upper_mark_eV": -3.3}, "O 2p": {"electrons_per_atom": 4.8, "centre_eV": -4.62, "lower_mark_eV": -8.6, "upper_mark_eV": -1.9}, "N 2p": {"electrons_per_atom": 3.8, "centre_eV": -8.3, "lower_mark_eV": -9.8, "upper_mark_eV": -5.0}, "Cl 3p": {"electrons_per_atom": 5.6, "centre_eV": -1.89, "lower_mark_eV": -2.8, "upper_mark_eV": -1.6}}, "shares_within_0.3_eV_of_the_valence_band_top_percent": {"C 2p": 76, "O 2p": 21, "H 1s": 1, "the rest": 1}, "shares_within_0.3_eV_of_the_conduction_band_bottom_percent": {"C 2p": 83, "O 2p": 8, "H 1s": 2, "the rest": 7}, "shares_of_the_highest_filled_state_percent": {"C 2p": 78, "O 2p": 19, "H 1s": 1, "the rest": 1}, "shares_of_the_lowest_empty_state_percent": {"C 2p": 88, "O 2p": 4, "H 1s": 1, "the rest": 7}}, "ground_state": {"method": "r²SCAN+rVV10", "program": "our DFT code", "energy_above_hull_meV_per_atom": 124, "magnetic_order": "none"}, "run_times": {"this_property": ["Our DFT code, r²SCAN+rVV10 single point with density of states (64 atoms, 45 k-points, 396-point k-mesh for the density of states): 2.5 min on 16 vCPUs (AMD EPYC)."]}}